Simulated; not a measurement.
{"formula": "TiTaGeC", "space_group": "P-6m2", "property": "optical response and colour of a metal", "method": {"name": "r²SCAN", "program": "dft", "known_error": "In our tests on 21 metals, its reflectance near 633 nm missed the measured one by 4 percentage points in the median, but by 19 to 28 in copper, TiN and AuAl₂, and in an earlier test by 38 in VN."}, "notes": ["The spectrum is that of independent particles, without local fields or spin–orbit coupling. The free electrons' damping isn't calculated, but taken as 0.1 eV. The transitions between bands are smeared by 0.1 eV, and their lifetimes, which would smooth peaks and dips, are left out.", "A reflectance is a flat surface's at normal incidence, and the colour is that of its mirror reflection in daylight. They and ε are means over polarisations. The film is free-standing and has that mean ε, and the sunlight is AM1.5G. The sphere is far smaller than the wavelength, and a value for a range is a mean over photon energy.", "The lowest plasmon is taken as the first energy at which ε₁ rises through zero with an ε₂ under 2, or under 5 if that zero is sharp. The strongest peak of energy loss can lie far higher. Over 8 eV ε₁ often grazes zero, so the plasmon can be many eV wide, and another zero could have counted. Its energy hasn't been tested against measurement."], "structure": {"cell": {"a": 3.125, "c": 12.935}, "sites": [["Ti", "2g", 0, 0, 0.3423], ["Ta", "2h", "1/3", "2/3", 0.159], ["Ge", "1a", 0, 0, 0], ["Ge", "1d", "1/3", "2/3", 0.5], ["C", "2i", "2/3", "1/3", 0.2547]], "relaxed_in": "r²SCAN", "starting_structure": "a calculated one from the Open Quantum Materials Database"}, "values": {"unscreened_plasma_energy_of_free_electrons_eV": 5.02, "least_unscreened_plasma_energy_over_polarisations_eV": 3.64, "polarisation_of_plasmon_and_onset": "across c", "lowest_plasmon_eV": 21.34, "interband_onset_eV": null, "reflectance_percent": {"450 nm": 45, "550 nm": 47, "633 nm": 49, "650 nm": 50}, "permittivity_at_633_nm": {"ε1": 0.8, "ε2": 16}, "interband_ε2": {"0.5 eV": 47, "0.75 eV": 32, "1 eV": 32, "1.25 eV": 30, "1.5 eV": 22, "2 eV": 15, "3 eV": 15, "5 eV": 12}, "colour_CIELAB": {"L*": 74, "a*": 2, "b*": 2, "C*": 3}, "sunlight_absorbed_by_an_opaque_piece_percent": 43, "daylight_through_a_10_nm_film_percent": 29, "width_of_hyperbolic_range_eV": 0.0, "absorption_of_a_small_sphere_in_water_um2_per_um3": {"400 to 700 nm": 15, "700 to 1350 nm": 5.7}, "mean_interband_ε2_from_800_to_2500_nm": 31}, "ground_state": {"method": "r²SCAN", "program": "dft", "energy_above_hull_meV_per_atom": 10, "magnetic_order": "none"}, "notes_on_the_results": {"notes": ["The free electrons' plasma energy is 5.02 eV (5.6 across c and 3.6 along c). The plasmon is given for light polarised across c, where the crystal conducts best. That polarisation's ε₁ first rises through zero at 1.97 eV, but with an ε₂ of 15 that is too damped to count as a plasmon. The lowest zero that is sharp, or has little loss, is the plasmon at 21.34 eV.", "For light polarised across c, the ε₂ of the transitions between bands is already over 1 at 0.3 eV, the lowest energy that is looked at, so no onset is given. A clear window, in which it stays under 1 just above the plasmon, is looked for only where the plasmon lies under 5 eV.", "At 633 nm, by axis, ε is −0.22 + 15i across c and 2.8 + 17i along c.", "The absorption of a small sphere of it in water has no strong, clear peak between 0.5 and 5 eV, but rises to 40 μm² per μm³ by 5 eV. The sphere's plasmon needs ε₁ near −3.5 and a small ε₂.", "From 4.33 eV to 6.08 eV, ε₁ is negative for one polarisation and positive for another, and that is the widest of several such stretches. But to count as hyperbolic it has to be larger in size than ε₂ in both, and no such range is 0.05 eV wide. Within that stretch it comes nearest at 5.92 eV, where ε is −2.6 + 9.1i across c and 3.5 + 14i along c."]}, "run_times": {"this_property": ["r²SCAN single point with independent-particle optics (8 atoms, 784 k-points, 100 bands, k·p interpolation between the k-points): 57 s on 4 vCPUs (AMD EPYC)."]}}